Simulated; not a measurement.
{"property": "binding energies and charge levels of a defect pair", "host": "fluorite CaF₂", "formula": "CaF2", "space_group": "Fm-3m", "defect": "Na on a site of Ca next to a vacancy of Ca", "symbol": "Na_Ca–v_Ca", "method": "The defects' values and the gaps are calculated by DFT, and not measured. The main ones are the hybrid HSE06's, with PBE0's and r²SCAN's beside them where those were obtained. The program is the DFT code, a plane-wave PAW code, at 420 eV, with one mean-value k-point in each supercell. In every functional the cell is held at r²SCAN's lattice, and the host's sites and the distances between them are r²SCAN's. At each charge r²SCAN relaxed many starts in the small cell (sites, bonds made or broken, spins and random moves), and the best of those in the main cell. HSE06 then relaxed the best few at the charges that might be stable, with further starts where a carrier might settle on one atom. PBE0, whose gap is wider, relaxed HSE06's lowest states again. Charged cells have Kumagai and Oba's correction (Phys. Rev. B 89, 195205), by our own code, with the static permittivity. Band edges are the perfect crystal's in the same functional, a hybrid's from a coarse mesh plus r²SCAN's change to a fine one, and they aren't shifted to the measured gap. As a check of the size, r²SCAN's lowest structures were relaxed again in the large cell. There is no spin–orbit coupling, dispersion term or vibrational energy. Each run's spin is collinear and fixed. Open shells with no net spin were tried only on dangling bonds in a covalent crystal, or where some moments had turned over by themselves. Holes on separate anions were mostly tried only with parallel spins, so their net spin is undecided.", "known_error": "Against 60 measured levels of pairs, most of them in Si and none a deep one in an oxide, this method's HSE06 missed by 0.09 eV on average and by at most 0.42, so close levels or spins may be in the wrong order, and 14 of the 60 came out metastable or at or beyond a band's edge. Against 18 measured binding energies HSE06 missed by 0.21 eV on average and by at most 0.74, nearly always binding too strongly. Other functionals' values weren't checked against measurements. Levels in wide-gap oxides and nitrides are probably less sure, since they move with the share of exact exchange. The large cell moved about 95% of r²SCAN's levels and bindings by 0.09 eV or less, though it tends to move a layered host's further. Searching 61 defects again, with three times the random moves, found a lower state in HSE06 for 5 of them, by 0.2 to 0.5 eV, and at 7 of 183 stable charges.", "definitions": "The two parts are nearest neighbours of their kinds of site, and an interstitial lies beside its partner or on an atom beside it. A binding energy is the separate parts' energy less the pair's, so it's positive where they attract. At a fixed charge the parts share it in the cheapest way that their counted states allow, which may leave a hole (h⁺) or an electron (e⁻) to the crystal. At a given Fermi level each has its own stable charge, and electrons come and go at that level. A neutral defect is the lowest of its neutral state and its charged ones with their carriers given to the crystal, at the band's edge or self-trapped. Each charge has the lowest sites, shape and spin that were found for it, so a level may join states on unlike sites. Levels are thermodynamic. Stable charges, structures and unlabelled values are HSE06's. A level at or just beyond an edge is of a localised state, and may lie inside the real gap, above all where HSE06's is too narrow. Another functional's values are for the same charges, from its own valence band, and may lie outside its own gap. They're left out where no such state was obtained in it, or its lowest isn't counted. A state isn't counted if a carrier has over 30% of its weight spread on the far half of the atoms, so shallow, hydrogen-like levels are missing, and such a donor or acceptor shows as charged across the gap. Nor is one in which the host breaks down at an extreme charge, by joining its anions with more holes than the parts bring or by further atoms leaving their sites, though most that have a milder charge's shape do count, as do most pairs with v_O at +2. Such states weren't searched in full. A state's energy is its cell's less the perfect cell's, with its electrons exchanged at the valence band's top and no reservoir for its atoms. Its nearest atoms are in Å from its middle. An atom's moment is the spin in its share of the cell, which can be a neighbour's dangling bond's. A small v is a vacancy.", "notes_with_values_in_HSE06_unless_they_name_another_method": ["Some of these results are doubtful; see the notes after them."], "band_gap_eV": {"HSE06": 9.45, "PBE0": 10.22, "r2SCAN": 8.03}, "binding_energies": {"at_fixed_charge": [{"reaction": "Na_Ca(0) + v_Ca(0) → Na_Ca–v_Ca(0)", "binding_eV": {"HSE06": 0.99, "PBE0": 0.99, "r2SCAN": 0.77, "r2SCAN_in_the_large_cell": 0.81}}, {"reaction": "Na_Ca(-1) + v_Ca(0) → Na_Ca–v_Ca(-1)", "binding_eV": {"HSE06": 0.75, "PBE0": 0.76, "r2SCAN": 0.66, "r2SCAN_in_the_large_cell": 0.67}}, {"reaction": "Na_Ca(-1) + v_Ca(-1) → Na_Ca–v_Ca(-2)", "binding_eV": {"HSE06": -0.12, "PBE0": -0.12, "r2SCAN": -0.2, "r2SCAN_in_the_large_cell": -0.26}}, {"reaction": "Na_Ca(-1) + v_Ca(-2) → Na_Ca–v_Ca(-3)", "binding_eV": {"HSE06": -1.02, "PBE0": -1.03, "r2SCAN": -1.05, "r2SCAN_in_the_large_cell": -1.05}}], "by_fermi_level_in_HSE06": [{"fermi_level": "the host's own trapped hole's", "reaction": "Na_Ca(+1) + v_Ca(+1) + 2 e⁻ → Na_Ca–v_Ca(0)", "doubt": "Undecided, since in HSE06 it would move by +0.3 eV with the rearranged states that aren't counted.", "binding_eV": {"HSE06": -0.02}}, {"fermi_level": "mid-gap", "reaction": "Na_Ca(-1) + v_Ca(-2) → Na_Ca–v_Ca(-3)", "binding_eV": {"HSE06": -1.02}}, {"fermi_level": "the conduction band's bottom", "reaction": "Na_Ca(-1) + v_Ca(-2) → Na_Ca–v_Ca(-3)", "binding_eV": {"HSE06": -1.02}}], "between_neutral_defects_in_HSE06": {"binding_eV": {"HSE06": 0.99}, "with_their_carriers_in_the_crystal": []}}, "stable_charges_in_HSE06": [0, -1, -2, -3], "charge_transition_levels": [{"transition": "(0/-1)", "above_valence_band_eV": {"HSE06": 1.43, "PBE0": 1.83, "r2SCAN": 0.46, "r2SCAN_in_the_large_cell": 0.47}, "below_conduction_band_in_HSE06_eV": 8.02}, {"transition": "(-1/-2)", "above_valence_band_eV": {"HSE06": 2.52, "PBE0": 2.92, "r2SCAN": 1.29, "r2SCAN_in_the_large_cell": 1.3}, "below_conduction_band_in_HSE06_eV": 6.93}, {"transition": "(-2/-3)", "above_valence_band_eV": {"HSE06": 2.74, "PBE0": 3.13, "r2SCAN": 1.85, "r2SCAN_in_the_large_cell": 1.78}, "below_conduction_band_in_HSE06_eV": 6.71}], "parts_alone": {"Na_Ca": {"stable_charges_in_HSE06": [1, 0, -1], "charge_transition_levels": [{"transition": "(+1/0)", "above_valence_band_eV": {"HSE06": 0.68, "PBE0": 1.07, "r2SCAN": -0.22, "r2SCAN_in_the_large_cell": -0.19}, "below_conduction_band_in_HSE06_eV": 8.77}, {"transition": "(0/-1)", "above_valence_band_eV": {"HSE06": 1.2, "PBE0": 1.6, "r2SCAN": 0.35, "r2SCAN_in_the_large_cell": 0.33}, "below_conduction_band_in_HSE06_eV": 8.25}]}, "v_Ca": {"stable_charges_in_HSE06": [1, 0, -1, -2], "charge_transition_levels": [{"transition": "(+1/0)", "above_valence_band_eV": {"HSE06": 1.12, "r2SCAN": 0.13}, "below_conduction_band_in_HSE06_eV": 8.33}, {"transition": "(0/-1)", "above_valence_band_eV": {"HSE06": 1.64, "PBE0": 2.04, "r2SCAN": 0.42, "r2SCAN_in_the_large_cell": 0.37}, "below_conduction_band_in_HSE06_eV": 7.81}, {"transition": "(-1/-2)", "above_valence_band_eV": {"HSE06": 1.84, "PBE0": 2.23, "r2SCAN": 1.0, "r2SCAN_in_the_large_cell": 0.99}, "below_conduction_band_in_HSE06_eV": 7.61}]}}, "states": [{"method": "HSE06", "charge": 0, "stable_for_fermi_levels_eV": [0.0, 1.43], "net_spin_μB": 1, "structure": "One F lies between the sites, with 1 F at 1.40 Å and 1 Na at 2.35 Å. One F lies between the sites, with 1 F at 1.40 Å. One Na lies 0.34 Å from an 8-fold site of Ca, with 7 F at 2.23 to 2.40 Å. A 4-fold site of F is empty, 1.68 Å from the F, 1.33 Å from the F and 2.63 Å from the Na. A 4-fold site of F is empty, 1.22 Å from the F, 2.01 Å from the F and 2.64 Å from the Na. An 8-fold site of Ca is empty, 1.99 Å from the F, 1.24 Å from the F and 4.18 Å from the Na. Its largest moments, in μB, are 0.51 on F and 0.48 on F.", "energy_eV": {"HSE06": 2170.216}, "of_which_Kumagai_Oba_correction_eV": 0, "nearest_atoms": ["F 0.39 -0.28 -0.30", "F -0.83 0.39 -0.22", "Na 1.64 -0.02 1.67", "F -2.60 -0.95 -2.59", "F -2.63 1.00 -2.62", "F 2.88 1.39 2.88", "F 2.87 -1.45 2.87", "F -2.75 1.48 0.20", "F 0.05 1.38 2.67", "F 0.04 -1.44 2.68", "F 2.67 -1.44 0.06", "F 2.69 1.41 0.06", "F 0.05 3.75 0.06", "F 0.05 -3.81 0.07", "Ca -1.40 2.73 1.51", "Ca 1.50 -2.79 -1.39", "Ca -1.40 -2.80 1.52", "Ca 1.50 2.75 -1.38", "F 0.19 1.50 -2.70", "F 0.19 -1.54 -2.73", "F -2.74 -1.56 0.21"], "next_state_found": {"method": "HSE06", "higher_by_eV": {"HSE06": 0.3}, "net_spin_μB": 1, "structure": "One F lies between the sites, with 1 F at 1.41 Å and 1 Ca at 2.46 Å. One Na lies 0.32 Å from an 8-fold site of Ca, with 7 F at 2.22 to 2.44 Å. One F lies between the sites, with 1 F at 1.41 Å. A 4-fold site of F is empty, 1.58 Å from the F, 2.57 Å from the Na and 1.32 Å from the F. An 8-fold site of Ca is empty, 1.83 Å from the F, 4.15 Å from the Na and 1.21 Å from the F. A 4-fold site of F is empty, 1.40 Å from the F, 4.71 Å from the Na and 2.16 Å from the F. Its largest moments, in μB, are 0.59 on F and 0.41 on F."}}, {"method": "HSE06", "charge": -1, "stable_for_fermi_levels_eV": [1.43, 2.52], "net_spin_μB": 0, "structure": "One F lies between the sites, with 1 F at 1.40 Å and 1 Na at 2.35 Å. One F lies between the sites, with 1 F at 1.40 Å. One Na lies 0.33 Å from an 8-fold site of Ca, with 7 F at 2.22 to 2.38 Å. A 4-fold site of F is empty, 1.69 Å from the F, 1.34 Å from the F and 2.62 Å from the Na. A 4-fold site of F is empty, 1.22 Å from the F, 2.00 Å from the F and 2.64 Å from the Na. An 8-fold site of Ca is empty, 1.98 Å from the F, 1.21 Å from the F and 4.17 Å from the Na.", "energy_eV": {"HSE06": 2171.651}, "of_which_Kumagai_Oba_correction_eV": 0.471, "nearest_atoms": ["F 0.40 -0.28 -0.30", "F -0.83 0.38 -0.25", "Na 1.64 -0.01 1.67", "F 2.87 1.40 2.88", "F 2.87 -1.44 2.87", "F -2.75 1.47 0.20", "F 0.04 1.38 2.65", "F 0.04 -1.44 2.65", "F 2.66 -1.43 0.06", "F 2.68 1.41 0.07", "F 0.06 3.75 0.09", "F 0.06 -3.82 0.09", "Ca -1.42 2.73 1.51", "Ca 1.50 2.74 -1.38", "Ca 1.49 -2.80 -1.39", "Ca -1.41 -2.81 1.52", "F 0.19 1.47 -2.68", "F -2.73 -1.56 0.22", "F 0.19 -1.55 -2.72", "F -2.80 -1.51 -2.77", "F -2.80 1.46 -2.77"], "next_state_found": {"method": "HSE06", "higher_by_eV": {"HSE06": 0.71}, "net_spin_μB": 2, "structure": "One Na lies on an 8-fold site of Ca, with 8 F at 2.33 to 2.45 Å. An 8-fold site of Ca is empty, 4.02 Å from the Na. Its largest moments, in μB, are 0.51 on F, 0.50 on F, 0.49 on F and 0.48 on F."}}, {"method": "HSE06", "charge": -2, "stable_for_fermi_levels_eV": [2.52, 2.74], "net_spin_μB": 1, "structure": "One Na lies on an 8-fold site of Ca, with 8 F at 2.31 to 2.45 Å. An 8-fold site of Ca is empty, 4.02 Å from the Na. Its largest moments, in μB, are 0.51 on F and 0.48 on F.", "energy_eV": {"HSE06": 2174.171}, "of_which_Kumagai_Oba_correction_eV": 1.456, "nearest_atoms": ["Na 1.42 -1.42 0.00", "F -0.07 0.07 0.95", "F -0.06 0.06 -1.01", "F 2.72 -2.73 -1.40", "F 2.72 -2.72 1.41", "F 2.70 0.09 -1.41", "F -0.09 -2.71 -1.41", "F -0.10 -2.70 1.42", "F 2.71 0.09 1.43", "F -2.92 2.92 -1.49", "F -2.93 -0.07 1.50", "F -2.92 2.93 1.50", "F 0.09 2.93 1.50", "F 0.09 2.93 -1.50", "F -2.93 -0.08 -1.52"], "next_state_found": {"method": "HSE06", "higher_by_eV": {"HSE06": 0.18}, "net_spin_μB": 1, "structure": "One Na lies on an 8-fold site of Ca, with 7 F at 2.25 to 2.47 Å. An 8-fold site of Ca is empty, 3.89 Å from the Na. Its largest moments, in μB, are 0.63 on F and 0.36 on F."}}, {"method": "HSE06", "charge": -3, "stable_for_fermi_levels_eV": [2.74, 9.45], "net_spin_μB": 0, "structure": "One Na lies on an 8-fold site of Ca, with 8 F at 2.26 to 2.52 Å. An 8-fold site of Ca is empty, 3.77 Å from the Na.", "energy_eV": {"HSE06": 2176.913}, "of_which_Kumagai_Oba_correction_eV": 2.854, "nearest_atoms": ["Na 1.33 -1.33 0.00", "F 0.15 -0.16 1.53", "F 0.16 -0.15 -1.54", "F 2.88 0.03 1.40", "F -0.04 -2.88 -1.41", "F 2.79 -2.80 1.41", "F 2.79 -2.80 -1.41", "F 2.88 0.04 -1.42", "F -0.05 -2.88 1.42", "F -2.85 -0.16 -1.49", "F -2.83 2.84 -1.49", "F 0.16 2.84 1.49", "F -2.84 2.84 1.50", "F -2.85 -0.16 1.51", "F 0.17 2.84 -1.51"]}], "search": {"charges_tried": [-5, -4, -3, -2, -1, 0, 1, 2], "r2SCAN_relaxations_in_the_small_cell": 443, "r2SCAN_relaxations_in_the_main_cell": 66, "HSE06_relaxations": 47}, "host_crystal": {"lattice": "relaxed in r²SCAN", "primitive_cell_Å": ["2.7193 -2.7193 0.0000", "-2.7193 0.0000 -2.7193", "2.7193 2.7193 0.0000"], "atoms_Å": ["Ca 0.0000 0.0000 0.0000", "F 1.3596 -1.3596 -1.3596", "F 1.3596 1.3596 -1.3596"], "static_permittivity_in_r2SCAN_xx_yy_zz": [7.2, 7.2, 7.2], "supercells": {"small": {"atoms": 72, "nearest_image_Å": 10.2}, "main": {"atoms": 120, "nearest_image_Å": 12.8, "matrix": [[-4, -3, -1], [-2, 2, 1], [-2, -3, -4]], "k_point": [0.23, -0.23, 0.25]}, "large": {"atoms": 240, "nearest_image_Å": 16.3}}}, "notes_on_the_results": {"notes_with_values_in_HSE06_unless_they_name_another_method": ["Na_Ca–v_Ca(0) has more of the host's atoms off their sites than at -3, so its further carriers may be held by the rearranged host as much as by the defect.", "Na_Ca–v_Ca(-1) has more of the host's atoms off their sites than at -3, so its further carriers may be held by the rearranged host as much as by the defect.", "Na_Ca–v_Ca(-3) has a charge correction of 2.9 eV, so its energy is less sure.", "Na_Ca–v_Ca(+1) has a state in which atoms of the host have joined or left their sites to take the further holes, which isn't counted. It would lie under the less positive charges for a Fermi level below 1.11 eV.", "Na_Ca–v_Ca(+2) has a state in which atoms of the host have joined or left their sites to take the further holes, which isn't counted. It would lie under the less positive charges for a Fermi level below 0.55 eV.", "v_Ca(+1) has more of the host's atoms off their sites than at -2, so its further carriers may be held by the rearranged host as much as by the defect.", "v_Ca(+1) wasn't searched in full, and its shape wasn't carried to further charges or to pairs, so a pair's binding against it may be too weak.", "v_Ca(0) has more of the host's atoms off their sites than at -2, so its further carriers may be held by the rearranged host as much as by the defect.", "v_Ca(+2) has a state in which atoms of the host have joined or left their sites to take the further holes, which isn't counted. It would lie under the less positive charges for a Fermi level below 0.76 eV.", "In HSE06 the host traps a hole by itself, 0.40 eV from the band's edge, so a further one that a defect holds no more than 0.05 eV deeper isn't counted."]}, "run_times": ["search of many r²SCAN relaxations, four at a time, in the small cell, 12 runs (71 to 72 atoms): 618 to 2,065 s each on 16 vCPUs (AMD EPYC).", "r²SCAN relaxation, in the main cell, 67 runs: 36 to 258 s each on 8 vCPUs (AMD EPYC).", "HSE06 band edges, in the primitive cell (3 atoms): 7 s on 32 vCPUs (AMD EPYC).", "r²SCAN band edges, in the primitive cell, 2 runs (3 atoms): 5 to 17 s each on 32 vCPUs (AMD EPYC).", "HSE06 relaxation, in the main cell, 48 runs: 5 to 21 s each on one H100.", "r²SCAN relaxation, in the large cell, 6 runs: 4 to 9 s each on one H100.", "PBE0 relaxation, in the main cell, 6 runs: 5 to 9 s each on one H100.", "PBE0 band edges, in the primitive cell (3 atoms): 6 s on 32 vCPUs (AMD EPYC)."]}